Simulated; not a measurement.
{"formula": "Ca5Pt4Ag", "space_group": "P4/mmm", "property": "plasma frequency and Fermi velocity", "method": {"name": "r²SCAN", "program": "The DFT code and BoltzTraP2 26.3.1", "known_error": "In our tests on 28 metals, its plasma frequencies missed the measured ones by 13% in the median and were mostly too high, most of all in the magnets Fe and FeSn, at 1.7 and 2.6 times the measured."}, "notes": ["BoltzTraP2 interpolated the bands from 630 irreducible k-points. The sums over the Fermi surface are at 300 K, without spin–orbit coupling. The plasma frequency is Drude's, unscreened. All electrons are taken to have one mean free path λ, which isn't calculated. Correlations that make electrons heavier are left out."], "structure": {"cell": {"a": 3.503, "c": 17.632}, "sites": [["Ca", "1a", 0, 0, 0], ["Ca", "2g", 0, 0, 0.1926], ["Ca", "2g", 0, 0, 0.3849], ["Pt", "2h", 0.5, 0.5, 0.097], ["Pt", "2h", 0.5, 0.5, 0.2922], ["Ag", "1d", 0.5, 0.5, 0.5]], "relaxed_in": "r²SCAN", "starting_structure": "a calculated one from the Alexandria database"}, "values": {"plasma_frequency_eV": 4.47, "rms_fermi_velocity_1e5_m_per_s": 9.54, "resistivity_times_mean_free_path_1e-16_ohm_m2": 24.2, "lowest_plasma_frequency_eV": 3.9, "highest_plasma_frequency_eV": 4.73, "resistivity_times_mean_free_path_along_best_axis_1e-16_ohm_m2": 21.8, "resistivity_times_mean_free_path_along_worst_axis_1e-16_ohm_m2": 30.9}, "ground_state": {"method": "r²SCAN", "program": "dft", "energy_above_hull_meV_per_atom": 42, "magnetic_order": "none"}, "notes_on_the_results": {"notes": ["The plasma frequency is 4.73 eV in the ab plane and 3.90 along c, with a root mean square of 4.47. On their own k-mesh, these sums have 0.18 states per eV and atom at the Fermi level.", "The resistivity times λ is 21.8 × 10⁻¹⁶ Ω m² in the ab plane and 30.9 along c, with a harmonic mean of 24.2."]}, "run_times": {"this_property": ["r²SCAN single point with band energies (10 atoms, 256 k-points, bands at 56 k-points): 31 s on 4 vCPUs (AMD EPYC).", "r²SCAN single point with band energies, 6 runs (10 atoms, 256 k-points): from 11 s (bands at 264 k-points) to 21 s (bands at 630 k-points) on 16 vCPUs (AMD EPYC), summing to 93 s.", "BoltzTraP2, band interpolation and Boltzmann transport, 4 runs (10 atoms): from 14 s (6 bands, 56 irreducible k-points) to 23 s (9 bands, 630 irreducible k-points) on 4 vCPUs (AMD EPYC), summing to 74 s.", "Together these used 32 vCPU-minutes."]}}